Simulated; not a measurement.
{"formula": "Cs3Ca2Br7", "space_group": "I4/mmm", "property": "refractive index and optical absorption", "method": {"name": "r²SCAN+rVV10 by independent particles, moved to HSE06's gap, without excitons, local fields, phonons or spin–orbit coupling", "program": "dft", "known_error": "In our tests on 54 crystals with direct gaps over 1.2 eV, it missed the refractive index measured below the gap by 3% on average, while Abbe numbers were about a quarter too high, and absorption near the edge was often only half the measured."}, "notes": ["The onsets rest on HSE06's gap, which is too narrow in such halides, and leave out excitons, which lower a real edge and so take back part of that error. In our tests on five, that gap lay from 1.5 eV under the measured edge of absorption to 0.3 above it.", "The remaining notes are on the crystal's structure and ground state.", "The gap of a halide in r²SCAN+rVV10 is typically 25 to 35% too narrow, by our tests."], "caution": "Some of these results are doubtful; see the notes after them.", "structure": {"cell": {"a": 5.637, "c": 29.047}, "sites": [["Cs", "2a", 0, 0, 0], ["Cs", "4e", 0, 0, 0.1814], ["Ca", "4e", 0, 0, 0.4012], ["Br", "2b", 0, 0, 0.5], ["Br", "4e", 0, 0, 0.3036], ["Br", "8g", 0, 0.5, 0.0946]], "relaxed_in": "r²SCAN+rVV10", "starting_structure": "a calculated one, made by putting other elements into a structure from the Materials Project or the Crystallography Open Database and relaxing it with the learned potential PET-OMat"}, "values": {"refractive_index_at_long_wavelengths": 1.7, "electronic_permittivity": 2.9, "refractive_index_at_589_nm": 1.73, "refractive_index_at_589_nm_by_polarisation": {"across c": 1.73, "along c": 1.74}, "birefringence_at_long_wavelengths": 0.005, "birefringence_at_589_nm": 0.005, "abbe_number": 36, "onset_of_direct_absorption_at_1_per_μm_eV": 5.84, "onset_above_band_gap_eV": 0.21, "onset_of_direct_absorption_at_10_per_μm_eV": 6.33, "direct_absorption_at_589_nm_per_μm": 0, "efficiency_of_an_ideal_solar_cell_0.5_μm_thick_by_direct_absorption_percent": 0.0}, "ground_state": {"method": "r²SCAN+rVV10", "program": "dft", "energy_above_hull_meV_per_atom": 3, "magnetic_order": "none"}, "notes_on_the_results": {"notes": ["Every transition is moved up by 0.60 eV, which makes the least direct gap 5.82 eV, as in HSE06. The band gap in HSE06 is 5.63 eV, and without phonons nothing is absorbed between the two.", "The transition across r²SCAN+rVV10's least direct gap, at Γ, is allowed: its Kane energy 2|p|²/m is 6.93 eV, as a mean over polarisations (6.9 across c and 7.1 along c). That is summed over the 3 transitions within about 0.03 eV of the lowest.", "The polarisations' onsets lie close together: their spread, from where one reaches 1 per μm to where all do, is 0.01 eV.", "Up to 13 eV, the mean ε₂, smoothed by 0.1 eV, has peaks of 4.1 at 7.1 eV, 3.9 at 8.2 eV and 3.8 at 9.5 eV.", "Spin–orbit coupling, which is left out, narrows the band gap by 0.07 eV, and may move the onsets by as much."]}, "run_times": {"this_property": ["HSE06 single point with band energies (12 atoms, 25 k-points, bands at 5 k-points): 21 s on 16 vCPUs (Intel Xeon).", "r²SCAN+rVV10 single point with independent-particle optics (12 atoms, 49 k-points, 136 bands, k·p interpolation between the k-points): 88 s on 4 vCPUs (Intel Xeon).", "r²SCAN+rVV10 single point with independent-particle optics (12 atoms, 49 k-points, 1 k-point for the optics, 51 empty bands): 46 s on 4 vCPUs (Intel Xeon).", "Together these used 15 vCPU-minutes."]}}